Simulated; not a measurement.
{"formula": "PdPtGa4", "space_group": "P4/mmm", "property": "electric field gradients and quadrupole couplings", "method": {"name": "r²SCAN", "program": "dft", "known_error": "In our tests on 74 crystals, 83 quadrupole couplings of various elements lay typically 10% from the measured ones, and within 25% four times in five, though small ones can be far off."}, "notes": ["Spin–orbit coupling is left out, which can move the gradients at and beside Pt. In our tests it moved some heavy elements' by next to nothing, and Bi's in Bi₂Se₃ by over half."], "caution": "Some of these results are doubtful; see the notes after them.", "structure": {"cell": {"a": 4.196, "c": 5.91}, "sites": [["Pd", "1a", 0, 0, 0], ["Pt", "1d", 0.5, 0.5, 0.5], ["Ga", "4i", 0, 0.5, 0.2486]], "relaxed_in": "r²SCAN", "starting_structure": "a calculated one from the Alexandria database"}, "values": {"sites": null}, "ground_state": {"method": "r²SCAN", "program": "dft", "energy_above_hull_meV_per_atom": 13, "magnetic_order": "none"}, "notes_on_the_results": {"notes": ["The gradients are for atoms at rest. Vzz is the tensor's principal value of largest size, in 10²¹ V/m², and η its asymmetry. None is given as a value, since a gradient at Pt didn't settle.", "The gradient at Pt didn't settle, since its Vzz of about +0.46 changes by 0.67 on a coarser mesh of k-points.", "Vzz at other sites: Pd +0.32, Ga +0.96. Vzz at Pd is unsure, since it changes much with the k-points.", "At another element's site that isn't called unsure, a coarser mesh of k-points may change the gradient by up to a quarter, or by 0.04 × 10²¹ V/m² where it is small."]}, "run_times": {"this_property": ["r²SCAN single point with electric field gradients (6 atoms, 3,872 k-points, 800 eV cutoff): 26 s on 16 vCPUs (AMD EPYC).", "r²SCAN single point with electric field gradients (6 atoms, 1,792 k-points, 800 eV cutoff): 41 s on 4 vCPUs (AMD EPYC).", "Together these used 9.7 vCPU-minutes."]}}